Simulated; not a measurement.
{"material": "amorphous Sn₇₀Ga₁₈W₁₂ oxide", "family": "amorphous oxide semiconductors", "design": {"base": "Sn", "second": "Ga", "second_percent": 18, "third": "W", "third_percent": 12, "fourth": null, "fourth_percent": 0}, "nominal_atomic_percent": {"Ga": 5.94, "O": 67.0, "Sn": 23.1, "W": 3.96}, "method": "One cell of this glass, which learned potentials quenched from the melt and DFT then relaxed. One cell's values scatter about the glass's. Springs kept the hot anions from pairing. So fast a quench leaves more disorder than a real glass has, and the composition may really crystallise or unmix. VASP then calculated the cells in r²SCAN+rVV10 at one k-point, without spin. A cell counts as relaxed if no force is over 0.15 eV/Å. A learned potential proposes how the ions follow a strain or a field, and directions in which it slides are pinned. That can leave one cell's modulus a fifth too high. The moduli are Voigt's averages, an upper bound. Neighbours are counted within 1.32 times the cation's usual distance to its three nearest anions, and their means are over the cations. The mean bond length averages each kind of bond's median. The formation energy is from the elements' crystals and molecules, whose runs had their own cutoff and k-meshes, with no correction. The electrons' responses are plain r²SCAN's. ε∞ is from our DFT code, by perturbation theory on a 3×3×3 mesh, with the cells as VASP had relaxed them. The ions' part of κ is VASP's, with Born charges from a finite field at one k-point. The spectrum is VASP's, of independent electrons on a 3×3×3 mesh, with the empty bands raised by HSE06's shift. Tauc's line is fitted where α is 30,000 to 200,000 per cm, and no gap is given where it ends well below the cells' lowest transitions. The index is at 633 nm, from our DFT code's ε∞, with that spectrum's dispersion.", "check_against_measurements": {"summary": "Against measurements on dense films and bulk glasses of oxides and oxynitrides, this method's mean error, and its root-mean-square error in a change, were: density 1% low and 5% (45 cases); Young's modulus 18% low and 21% (29 cases); index 1% high and 3% (34 cases); dielectric constant κ 3% low and 37% (76 cases); Tauc gap 13% low and 23% (31 cases, and 1 with no value). Over amorphous materials of all sorts, they were 1% high and 2% for 50 bond lengths, and 1% high and 13% for 53 coordination numbers. No formation energy or thermal conductivity was compared. Those cases had ε∞ from VASP's finite field at one k-point, so the index and κ with our DFT code's ε∞ haven't been compared with measurements.", "properties": {"density": {"bar": "met", "least_change_taken_as_resolved": "12%"}, "Young's modulus": {"bar": "missed, with an error in a change of 21% (23% among films), against a bar of 11% and 64% for predicting no change", "least_change_taken_as_resolved": "26%"}, "refractive index": {"bar": "missed, with an error in a change of 4.1% among films, against a bar of 3.5% and 19% for predicting no change", "least_change_taken_as_resolved": "7%"}, "dielectric constant κ": {"bar": "missed, with an error in a change of 37% (45% among films), against a bar of 15% and 90% for predicting no change", "least_change_taken_as_resolved": "57%"}, "mean bond length": {"bar": "missed, with an error in a change of 2.7% among films, against a bar of 2% and 22% for predicting no change", "least_change_taken_as_resolved": "4%"}, "mean coordination number": {"bar": "missed, with an error in a change of 13% (15% among films), against a bar of 10% and 69% for predicting no change", "least_change_taken_as_resolved": "17%"}}}, "atoms_in_the_cell": {"Ga": 6, "O": 67, "Sn": 23, "W": 4}, "density_g_per_cm3": 6.284, "youngs_modulus_gpa": 102.072, "mean_coordination": 5.515, "mean_bond_length_angstrom": 2.008, "formation_energy_ev_per_atom": -1.822, "static_dielectric_constant": 14.725, "refractive_index": 2.057, "tauc_gap_ev": 3.119, "bulk_modulus_gpa": 83.458, "shear_modulus_gpa": 39.375, "electronic_dielectric_constant": 4.053, "hse06_gap_between_levels_at_gamma_ev": 2.889, "failures": [], "structure_from_the_learned_potential": {"cubic_cell_side_angstrom": 10.958, "positions_angstrom": {"Ga": [[3.514, 2.32, 0.853], [8.072, 7.065, 5.746], [4.647, 3.476, 6.082], [2.443, 8.932, 7.5], [8.445, 0.863, 9.769], [0.126, 10.404, 5.636]], "O": [[9.684, 5.763, 0.442], [1.127, 4.826, 6.362], [5.534, 10.955, 5.246], [1.015, 0.905, 2.749], [9.826, 3.532, 6.64], [5.462, 3.304, 4.405], [2.354, 6.431, 10.021], [7.282, 7.261, 1.719], [9.892, 0.791, 5.845], [10.397, 5.455, 3.233], [0.84, 3.623, 3.959], [8.765, 8.302, 7.256], [5.969, 4.112, 7.416], [3.301, 4.726, 7.78], [10.844, 3.133, 0.775], [7.122, 8.408, 4.861], [3.463, 10.411, 7.105], [9.284, 2.959, 4.118], [5.038, 5.746, 9.472], [1.245, 1.919, 8.113], [8.395, 4.1, 1.798], [8.429, 10.71, 4.059], [9.365, 7.721, 3.303], [10.873, 8.178, 1.074], [7.281, 1.806, 5.873], [7.209, 1.707, 3.065], [1.643, 7.216, 7.466], [4.588, 1.965, 7.247], [6.912, 4.54, 10.59], [5.95, 9.735, 2.719], [2.42, 1.179, 10.902], [10.628, 8.251, 9.537], [4.418, 7.166, 0.863], [10.278, 0.39, 10.285], [1.68, 6.597, 4.3], [3.694, 9.352, 4.1], [5.774, 4.801, 1.97], [5.187, 1.783, 1.435], [8.2, 9.893, 9.722], [7.475, 1.285, 8.358], [7.578, 5.696, 4.323], [3.833, 7.863, 6.515], [1.294, 6.078, 1.477], [4.999, 7.183, 3.816], [1.587, 3.925, 9.661], [1.665, 0.496, 5.279], [8.036, 2.174, 0.087], [2.615, 3.302, 2.167], [2.189, 8.647, 2.195], [0.551, 9.395, 7.078], [2.911, 2.751, 5.608], [4.08, 10.005, 0.95], [8.373, 4.576, 8.659], [0.446, 9.324, 4.14], [6.865, 6.608, 7.225], [4.247, 5.237, 5.473], [4.846, 0.394, 9.411], [7.324, 6.9, 9.747], [3.963, 3.728, 10.674], [6.17, 9.564, 7.25], [10.1, 2.846, 9.346], [10.753, 5.794, 8.81], [9.832, 6.431, 5.92], [5.475, 8.713, 9.744], [2.671, 9.27, 9.377], [8.618, 10.039, 1.429], [3.558, 0.865, 3.232]], "Sn": [[5.589, 5.26, 3.937], [0.804, 4.274, 2.08], [7.241, 8.532, 8.594], [2.606, 6.209, 6.005], [9.039, 3.968, 10.699], [0.392, 6.685, 10.645], [0.552, 7.556, 2.985], [2.139, 2.166, 3.866], [6.07, 0.645, 7.205], [0.731, 1.898, 10.239], [10.421, 4.578, 5.111], [7.876, 9.094, 2.977], [2.689, 1.231, 6.938], [8.604, 5.97, 2.489], [9.8, 9.487, 10.956], [0.256, 3.927, 7.983], [2.051, 10.298, 3.344], [6.074, 6.277, 0.383], [10.6, 7.524, 7.585], [6.762, 2.996, 1.496], [4.253, 8.389, 2.365], [5.182, 8.897, 5.431], [5.515, 0.699, 3.318]], "W": [[6.753, 5.244, 8.515], [8.582, 1.442, 4.746], [4.196, 9.892, 10.121], [3.228, 4.94, 9.534]]}}, "structure_relaxed_by_dft": {"cubic_cell_side_angstrom": 10.941, "positions_angstrom": {"Ga": [[3.528, 2.308, 0.856], [8.043, 7.061, 5.724], [4.653, 3.447, 6.056], [2.428, 8.906, 7.494], [8.453, 0.85, 9.768], [0.09, 10.391, 5.64]], "O": [[9.671, 5.759, 0.434], [1.133, 4.799, 6.343], [5.501, 0.036, 5.261], [0.999, 0.888, 2.731], [9.81, 3.52, 6.635], [5.408, 3.243, 4.333], [2.358, 6.433, 9.972], [7.263, 7.257, 1.703], [9.904, 0.859, 5.813], [10.398, 5.477, 3.221], [0.804, 3.58, 3.949], [8.757, 8.309, 7.236], [5.991, 4.092, 7.375], [3.297, 4.719, 7.749], [10.837, 3.134, 0.77], [7.06, 8.394, 4.857], [3.457, 10.375, 7.051], [9.225, 3.034, 4.117], [5.036, 5.748, 9.432], [1.251, 1.894, 8.106], [8.388, 4.11, 1.792], [8.398, 10.686, 4.121], [9.319, 7.719, 3.346], [10.836, 8.138, 1.103], [7.259, 1.828, 5.865], [7.242, 1.704, 3.055], [1.622, 7.199, 7.43], [4.575, 1.968, 7.261], [6.902, 4.536, 10.549], [5.931, 9.759, 2.732], [2.431, 1.169, 10.876], [10.626, 8.24, 9.534], [4.404, 7.17, 0.845], [10.287, 0.373, 10.293], [1.685, 6.561, 4.303], [3.671, 9.322, 4.123], [5.754, 4.78, 1.936], [5.206, 1.775, 1.433], [8.193, 9.86, 9.726], [7.51, 1.27, 8.333], [7.543, 5.678, 4.311], [3.84, 7.827, 6.529], [1.326, 6.052, 1.459], [4.951, 7.14, 3.774], [1.594, 3.914, 9.641], [1.651, 0.488, 5.269], [8.024, 2.172, 0.087], [2.625, 3.297, 2.172], [2.177, 8.622, 2.207], [0.536, 9.397, 7.091], [2.91, 2.736, 5.587], [4.062, 10.001, 0.948], [8.384, 4.586, 8.643], [0.434, 9.29, 4.159], [6.842, 6.617, 7.218], [4.27, 5.212, 5.458], [4.853, 0.394, 9.38], [7.329, 6.888, 9.729], [3.976, 3.71, 10.643], [6.168, 9.566, 7.248], [10.081, 2.821, 9.33], [10.738, 5.778, 8.801], [9.804, 6.412, 5.918], [5.469, 8.694, 9.726], [2.651, 9.266, 9.361], [8.631, 10.04, 1.454], [3.549, 0.857, 3.209]], "Sn": [[5.563, 5.237, 3.894], [0.813, 4.267, 2.082], [7.236, 8.518, 8.574], [2.623, 6.178, 6.006], [9.028, 3.969, 10.668], [0.406, 6.666, 10.634], [0.545, 7.537, 3.005], [2.126, 2.146, 3.852], [6.069, 0.662, 7.215], [0.738, 1.89, 10.227], [10.402, 4.575, 5.106], [7.851, 9.107, 2.993], [2.686, 1.219, 6.918], [8.591, 5.979, 2.485], [9.792, 9.458, 0.016], [0.258, 3.911, 7.971], [2.039, 10.275, 3.362], [6.057, 6.278, 0.365], [10.574, 7.513, 7.581], [6.773, 2.991, 1.495], [4.246, 8.389, 2.362], [5.151, 8.924, 5.463], [5.511, 0.752, 3.348]], "W": [[6.748, 5.23, 8.496], [8.561, 1.483, 4.727], [4.188, 9.878, 10.102], [3.233, 4.93, 9.509]]}}, "run_times": ["r²SCAN response to a field in our DFT code, 4 runs (100 atoms): 31 to 38 s each on one H100."]}